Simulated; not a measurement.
{"formula": "Y6GaTe5", "space_group": "C2/m", "property": "orbital make-up of the electronic states", "method": {"name": "r²SCAN+rVV10, with Löwdin's projections of the states", "program": "our DFT code", "known_error": "In our tests on 61 crystals, our DFT code and VASP agreed within 0.05 eV on a centre and 1 point on a share nine times in ten, but another choice of orbitals often changes a share by 10 to 60% of itself, and typically moves a centre by 0.1 eV, or by 0.3 for an early metal's d and 0.7 for a metal's p."}, "notes": ["Our DFT code projects the states on free atoms' orbitals, made orthogonal by Löwdin's method, and our own script averages over energy, so counts and shares are approximate.", "A shell's centre is the mean energy of the middle 80% of its filled states, over all its element's atoms, and its marks are the means around their 10% and 90% points. Its count includes its share of the bonds, so a formally empty shell has one too.", "Energies are from the Fermi level, and states are counted down to −17 eV. A shell may have gaps between its marks, so its centre is a mean and needn't be a level. Weight in a distant band can pull a mark far out, and the centre too.", "Densities of states are of both spins, and are converged to about 5%, except beside narrow peaks and in dips. Those at the Fermi level are averaged over about 0.1 eV, so beside a steep edge they take in its tail.", "The rest of the states lies in shells that aren't named, such as most elements' outer s, or in no orbital, as between the atoms. Most metals' empty p shells aren't projected on, so their neighbours' counts and shares take in part of that weight.", "The d shell of Y is wide enough to take in part of the neighbours' states, so its weight in the filled states and at the Fermi level can be too high.", "These states are calculated without spin–orbit coupling, which would split Te 5p."], "structure": {"cell": {"a": 7.507, "b": 12.948, "c": 7.498, "beta": 109.34}, "sites": [["Y", "4i", 0.2271, 0, 0.7612], ["Y", "8j", 0.2311, 0.1547, 0.2319], ["Ga", "2a", 0, 0, 0], ["Te", "2d", 0, 0.5, 0.5], ["Te", "4g", 0, 0.3355, 0], ["Te", "4h", 0, 0.1756, 0.5]], "relaxed_in": "r²SCAN+rVV10", "starting_structure": "a calculated one from the Alexandria database"}, "values": {"filled_shells": {"Y 4d": {"electrons_per_atom": 2.1, "centre_eV": -3.1, "lower_mark_eV": null, "upper_mark_eV": -0.4}, "Ga 4s": {"electrons_per_atom": 1.2, "centre_eV": -6.4, "lower_mark_eV": -6.8, "upper_mark_eV": -4.8}, "Ga 4p": {"electrons_per_atom": 2.7, "centre_eV": -1.53, "lower_mark_eV": -3.6, "upper_mark_eV": -1.1}, "Te 5s": {"electrons_per_atom": 1.6, "centre_eV": -12.7, "lower_mark_eV": -13.1, "upper_mark_eV": -12.4}, "Te 5p": {"electrons_per_atom": 4.5, "centre_eV": -4.35, "lower_mark_eV": -5.5, "upper_mark_eV": -3.3}}, "states_at_the_fermi_level_per_eV_per_atom": 0.43, "mean_states_per_eV_per_atom_in_ranges_from_the_fermi_level": {"−1.5 to 0 eV": 0.37, "−0.3 to 0 eV": 0.37, "0 to 0.3 eV": 0.46, "0 to 1.5 eV": 0.68}, "shares_at_the_fermi_level_percent": {"Y 4d": 84, "Te 5p": 7, "Ga 4p": 2, "the rest": 6}, "states_at_the_fermi_level_per_eV_per_atom_of_its_element": {"Y 4d": 0.72, "Ga 4s": 0.005, "Ga 4p": 0.12, "Te 5s": 0.004, "Te 5p": 0.07}}, "ground_state": {"method": "r²SCAN+rVV10", "program": "our DFT code", "energy_above_hull_meV_per_atom": 0, "magnetic_order": "none"}, "notes_on_the_results": {"notes": ["Part of Y 4d lies far down, among the s bands, which pull its lower mark down to −8.5 eV, so that isn't given as a value.", "Within 1.5 eV of the Fermi level the density of states, per eV and atom and averaged over about 0.1 eV, is highest (1.18) at the upper end of that range. Within 1.5 eV of the Fermi level it is lowest (0.11) at −1.00 eV."]}, "run_times": {"this_property": ["Our DFT code, r²SCAN+rVV10 single point with density of states (12 atoms, 180 k-points, 1,210-point k-mesh for the density of states): 48 s on 16 vCPUs (AMD EPYC)."]}}